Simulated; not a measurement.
{"formula": "ZnGeN2", "space_group": "P2_1/c", "property": "band gap under pressure", "method": {"name": "r²SCAN, from cells of slightly less and more volume with the shape and atoms relaxed, at 0 K", "program": "dft", "known_error": "In our tests of r²SCAN on nine mostly stiff crystals without moments, the gap's dE/d ln V was on average 1.0 eV from the measured one and its dE/dP 7 meV per GPa, though a soft crystal's error per GPa can be many times that."}, "notes": ["The remaining notes are on the crystal's structure and ground state.", "The gap in r²SCAN is typically 20 to 30% too narrow, by our tests."], "structure": {"cell": {"a": 5.477, "b": 6.381, "c": 5.47, "beta": 91.22}, "sites": [["Zn", "4e", 0.1751, 0.1325, 0.4063], ["Ge", "4e", 0.3327, 0.6373, 0.4156], ["N", "4e", 0.2038, 0.6468, 0.101], ["N", "4e", 0.3206, 0.1218, 0.0766]], "relaxed_in": "r²SCAN", "starting_structure": "a calculated one from the Alexandria database"}, "values": {"gap_slope_with_pressure_meV_per_GPa": 31.9, "gap_slope_with_log_volume_eV": -5.33, "least_direct_gap_slope_with_log_volume_eV": -5.33, "hydrostatic_bulk_modulus_GPa": 167}, "ground_state": {"method": "r²SCAN", "program": "dft", "energy_above_hull_meV_per_atom": 81, "band_gap_eV": 2.06, "magnetic_order": "none"}, "notes_on_the_results": {"notes": ["With 2% less and more volume (steps of 0.02 in ln V), and the shape and atoms relaxed, the pressure changes by +3.49 and −3.20 GPa, which is a bulk modulus of 167 GPa. Each 1% of volume changes a by 0.44%, b by 0.31% and c by 0.25%, and the angles too.", "The r²SCAN gap changes by +107 meV when squeezed and by −107 meV when stretched, so dE/d ln V is −5.33 eV and dE/dP is 31.9 meV per GPa.", "The gap stays direct, so the least direct gap has nearly the same slope.", "The remaining notes are on the crystal's structure and ground state.", "The crystal lies 81 meV per atom above another structure of this formula, a measured one (COD 1528213) in space group Pna2_1."]}, "run_times": {"this_property": ["r²SCAN relaxation in a fixed cell, 7 runs (16 atoms, 200 k-points): from 10 s (3 steps) to 22 s (5 steps) on 16 vCPUs (AMD EPYC), summing to 1.7 min.", "r²SCAN single point with band energies, 3 runs (16 atoms): from 16 s (54 k-points, bands at 53 k-points) to 18 s (48 k-points, bands at 53 k-points) on 4 vCPUs (AMD EPYC), summing to 52 s.", "Together these used 31 vCPU-minutes."]}}